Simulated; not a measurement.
{"formula": "AuSiAs", "space_group": "C2", "property": "piezoelectric response", "method": {"name": "r²SCAN, from the Berry phases and stresses of strained cells, the Born charges and the vibrations at Γ, at 0 K", "program": "dft", "known_error": "In our tests of r²SCAN on three crystals like wurtzite, d₃₃ was 2 to 20% from the measured one, and a soft crystal's coefficients, or those whose electrons' and atoms' parts largely cancel, can be much further off."}, "notes": ["The coefficients are the independent ones of one domain, in Voigt's notation, with x along a and y in the plane of a and b. e is for a held strain, and d for a free crystal. Both change sign in the inverted crystal.", "The values leave out spin–orbit coupling."], "caution": "Some of these results are doubtful; see the notes after them.", "values": {"largest_longitudinal_e_C_per_m2": 0.4, "largest_longitudinal_d_pC_per_N": 3.8, "largest_shear_d_pC_per_N": 10.9, "size_of_hydrostatic_d_pC_per_N": 0.0, "largest_longitudinal_g_mV_m_per_N": 17.8, "largest_thickness_coupling_k2_percent": 0.3, "largest_shear_thickness_coupling_k2_percent": 1.1, "largest_clamped_film_e31f_C_per_m2": 0.44, "largest_harvesting_figure_GPa": 0.88, "e_C_per_m2": {"e14": -0.09, "e16": 0.09, "e21": 0.07, "e22": 0.13, "e23": 0.04, "e25": -0.14, "e34": 0.28, "e36": -0.29}, "d_pC_per_N": {"d14": -0.7, "d16": 3.3, "d21": 0.3, "d22": 0.7, "d23": -1.0, "d25": -2.6, "d34": 1.9, "d36": -10.8}, "elastic_constants_GPa": {"C11": 92.2, "C12": 58.5, "C13": 76.3, "C22": 233, "C23": 72.0, "C33": 169, "C44": 69.3, "C55": 69.3, "C66": 24.8, "C15": -28.3, "C25": -5.9, "C35": -53.6, "C46": -13.4}}, "structure": {"cell": {"a": 7.409, "b": 6.152, "c": 6.238, "beta": 119.1}, "sites": [["Au", "4c", 0.2497, 0, 0.2624], ["Si", "4c", 0.1812, 0.8664, 0.5776], ["As", "4c", 0.1881, 0.618, 0.0882]], "relaxed_in": "r²SCAN", "starting_structure": "a guess, made by putting other elements into another crystal's structure, and relaxing or resizing it with learned potentials"}, "ground_state": {"method": "r²SCAN", "program": "dft", "energy_above_hull_meV_per_atom": 46, "magnetic_order": "none"}, "notes_on_the_results": {"notes": ["The longitudinal e is largest in size along (x, y, z) = (−0.46, 0.62, 0.64), at +0.40 C/m². Of that, +0.16 comes from the electrons with the atoms held, and +0.24 from the atoms' shifts, to which the vibration at 367 cm⁻¹ (82% Si and 17% As, by kinetic energy) gives +0.26.", "A plate's most nearly longitudinal thickness vibration has a coupling k² of up to 0.3%, with the plate's normal along (x, y, z) = (−0.43, 0.65, 0.62). Along it, the static permittivity with the cell held is 24.4, and the stiffness against stretching is 232 GPa. A shear thickness vibration's k² is up to 1.1%, with the normal along (x, y, z) = (−0.68, 0.00, 0.73). Its motion is along (x, y, z) = (0.00, 1.00, 0.00), with an e of 0.38 C/m² in size and a stiffness at zero field of 62.2 GPa. The static permittivity along that normal is 23.8.", "In a film that its substrate holds in the plane, the transverse coefficient e₃₁,f, which is the charge on its faces for a stretch in the plane, is up to 0.44 C/m² in size, with the film's normal along (x, y, z) = (−0.41, 0.56, 0.72). With that normal, e₃₁,f is −0.44 C/m² for a stretch along (x, y, z) = (0.48, 0.81, −0.34), against −0.07 for one across that. Of the −0.44, −0.02 comes from the electrons with the atoms held, and −0.42 from the atoms' shifts, to which the vibration at 367 cm⁻¹ (82% Si and 17% As, by kinetic energy) gives −0.33. The harvesting figure e₃₁,f²/ε is up to 0.88 GPa, with the normal along (x, y, z) = (−0.40, 0.55, 0.73), where the film's relative permittivity is 24.4.", "In size, the largest longitudinal d is 3.8 pC/N, along (x, y, z) = (−0.61, −0.61, 0.51). The largest voltage coefficient g of a plate with electrodes on its faces, which is d over the free crystal's permittivity, both along its normal, is 17.8 mV m/N, along (x, y, z) = (−0.66, 0.59, 0.47). The largest shear coefficient of any cut is 10.9 pC/N in size, with the field along (x, y, z) = (−0.06, 0.00, 1.00), and the shear in the plane normal to the field. The hydrostatic coefficient, which is the polarisation that an equal pressure on all sides gives, is 0.0 pC/N in size. For a field along the polar axis, in whichever sense gives the larger result, the least of the three principal strain coefficients is −1.1 pC/N.", "A run warned that its k-mesh is coarse for the Berry phase, since the states at two neighbouring points overlap by only 0.69. So e and the figures that follow from it may be off, by an amount that we haven't tested.", "The remaining notes are on the crystal's structure and ground state.", "The crystal lies 46 meV per atom above another structure of this formula, one from our own calculations in space group Cc.", "At its size, the gap in r²SCAN is typically 20 to 40% too narrow, by our tests, and can be under half the real one."]}, "run_times": {"this_property": ["r²SCAN DFPT Γ-point phonons, permittivity and Born charges with their ground state (6 atoms, 175 k-points, further k-points of its own for the field's response): 63 s on 16 vCPUs (AMD EPYC).", "r²SCAN single point with Berry-phase polarisation, 5 runs (6 atoms, 800 k-points): 47 to 49 s each on 4 vCPUs (AMD EPYC), summing to 4.0 min.", "r²SCAN single point with Berry-phase polarisation, 4 runs (6 atoms, 800 k-points): 18 to 21 s each on 16 vCPUs (AMD EPYC), summing to 80 s.", "Together these used 54 vCPU-minutes."]}}